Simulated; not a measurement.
{"formula": "Ti3CrB4", "space_group": "Pmmm", "property": "Bader charges", "method": {"name": "r²SCAN, with Bader's analysis of the density", "program": "our DFT code", "known_error": "In our tests on over 100 crystals, our DFT code's and VASP's mean charges of an element differed by 0.01 e in the median, and by about 0.3 e at most, in perchlorates, where our DFT code's match a calculation with all the electrons."}, "notes": ["Sites are numbered by element in the order of the structure's list, and are given only where an element's atoms differ by 0.05 e or more.", "A Bader charge is not an oxidation state: in a salt it's usually smaller, and in an alloy it also counts how the atoms share the space.", "Our own script averages the atoms' charges, and gives any maximum of the density on a bond between two like atoms of a non-metal or metalloid to those atoms.", "Electrons between the atoms, as in an electride, count as an atom's unless the density has a maximum there.", "The remaining notes are on the crystal's structure and ground state.", "r²SCAN puts the magnetic metals Cr, Fe and Co too low in energy beside many of their compounds, so one that has been made can seem unstable, most of all where that element is among its competing phases.", "r²SCAN can give a metal moments that are too large, or that the real one lacks, and can choose the wrong order."], "caution": "The crystal's structure or ground state is in some doubt; see the notes after the results.", "values": {"mean_charges_e": {"Ti": 1.43, "Cr": -0.42, "B": -0.97}, "charges_of_unlike_sites_e": {"Ti1": 1.55, "Ti2": 1.37, "B1": -1.11, "B2": -0.83}, "mean_basin_volumes_Å3": {"Ti": 9.0, "Cr": 15.5, "B": 9.5}}, "structure": {"cell": {"a": 3.028, "b": 3.202, "c": 8.275}, "sites": [["Ti", "1a", 0, 0, 0], ["Ti", "2s", 0.5, 0, 0.3137], ["Cr", "1g", 0, 0.5, 0.5], ["B", "2r", 0, 0.5, 0.2162], ["B", "2t", 0.5, 0.5, 0.1064]], "relaxed_in": "r²SCAN", "starting_structure": "a calculated one, made by putting other elements into a structure from the Materials Project or the Crystallography Open Database and relaxing it with the learned potential PET-OMat"}, "ground_state": {"method": "r²SCAN", "program": "our DFT code", "energy_above_hull_meV_per_atom": 42, "magnetic_order": "ferromagnetic", "kind_of_order_is_decided_in_this_method": false}, "notes_on_the_results": {"notes": ["The remaining notes are on the crystal's structure and ground state.", "The magnetic order is undecided, since the lowest states are too close to rank with confidence."]}, "run_times": {"this_property": ["Our DFT code, r²SCAN single point with Bader charges (8 atoms, 1,280 k-points, spin-polarised): 33 s on 16 vCPUs (AMD EPYC)."]}}